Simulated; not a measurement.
{"formula": "Ca2RhIr3Ge4", "space_group": "P-4m2", "property": "relaxed structure and formation energy", "method": {"name": "r²SCAN", "program": "our DFT code", "known_error": "On alloys and other crystals with few anions or none in our tests, it missed measured formation enthalpies by 0.05 eV per atom and volumes by 1.5% on average. Its competing phases and elements may have used any of our builds. Put on one zero, their energies agreed within 0.13 meV per atom in nine of ten, but about one magnetic run in fifty ended in another state."}, "notes": ["A learned potential took the relaxation's first steps, and DFT finished it. No distortion of lower symmetry was looked for, except any that an order of spins or orbitals brings, so the crystal may be unstable against one.", "The values with spin–orbit coupling rest on a further run, with no atom moved. All the others leave it out. In our tests on six compounds, our DFT code and VASP differed by 0.01 eV per atom on average in the coupling's effect on the formation energy.", "The hull is built from a list of measured and predicted phases of these elements, in the same method. Most of those were relaxed by a learned potential and then loosely by DFT, which in a few left the potential's cell as it was.", "In our tests the cohesive energies of 22 transition metals missed by 0.4 eV per atom on average, and a compound carries its elements' errors in proportion.", "The states at the Fermi level are averaged over about 0.1 eV.", "A label such as Ir1 counts that element's sites, in the structure's order.", "The formation energy is relative to fcc Ca, fcc Rh, fcc Ir and diamond Ge.", "Our list of phases has no other structure of this formula, so none was compared."], "values": {"formation_energy_eV_per_atom": -0.728, "energy_above_hull_meV_per_atom": 44, "cohesive_energy_eV_per_atom": 5.38, "band_gap_eV": 0.0, "states_at_fermi_level_per_eV_per_atom": 0.41, "unenhanced_sommerfeld_coefficient_mJ_per_K2_per_mol_of_atoms": 0.98, "density_g_per_cm3": 9.72, "volume_Å3_per_atom": 17.95, "magnetic_order": "none", "formation_energy_with_spin_orbit_eV_per_atom": -0.717, "band_gap_with_spin_orbit_eV": 0.0, "states_at_fermi_level_with_spin_orbit_per_eV_per_atom": 0.4, "dimensions_of_bonding": 3, "is_polar": false, "nearest_neighbours_Å": {"Ir–Ge": 2.46, "Rh–Ge": 2.47, "Ca–Ir": 3.22}, "neighbours": {"Ca": "6 Ir (4 at 3.22 and 2 at 3.29 Å), 8 Ge (4 at 3.22 and 4 at 3.30 Å) and 2 Rh at 3.29 Å [1 more Ge at 3.82 Å]", "Rh": "4 Ge at 2.47 Å, 4 Ir at 2.98 Å and 4 Ca at 3.29 Å", "Ir1": "4 Ge at 2.47 Å, 4 Rh at 2.98 Å and 4 Ca at 3.29 Å", "Ir2": "5 Ge (1 at 2.46 and 4 at 2.48 Å) and 4 Ca at 3.22 Å", "Ge1 and Ge2": "4 Ir at 2.48 Å, 4 Ge at 2.98 Å and 4 Ca at 3.30 Å [distorted cuboctahedron]", "Ge3": "3 Ir (1 at 2.46 and 2 at 2.47 Å), 2 Rh at 2.47 Å and 4 Ca at 3.22 Å [1 more Ca at 3.82 Å]"}, "shortest_distances_of_other_pairs_Å": {"Ir–Ir": 3.97}, "lowest_mixture_of_other_formulas": [{"formula": "CaIr2Ge2", "space_group": "I4/mmm", "share_of_atoms": 0.5, "formation_energy_eV_per_atom": -0.736, "structure_is_from": "the Materials Project"}, {"formula": "CaRhIrGe2", "space_group": "I-4m2", "share_of_atoms": 0.5, "formation_energy_eV_per_atom": -0.807, "structure_is_from": "Alexandria"}], "energy_above_that_mixture_meV_per_atom": 44}, "structure": {"cell": {"a": 4.21, "c": 10.124}, "sites": [["Ca", "2g", 0, 0.5, 0.2494], ["Rh", "1a", 0, 0, 0], ["Ir", "1b", 0.5, 0.5, 0], ["Ir", "2g", 0, 0.5, 0.6294], ["Ge", "1c", 0.5, 0.5, 0.5], ["Ge", "1d", 0, 0, 0.5], ["Ge", "2g", 0, 0.5, 0.8724]], "relaxed_in": "r²SCAN", "before_relaxation": {"source": "a calculated one from the Alexandria database", "space_group": "P-4m2", "cell": {"a": 4.258, "c": 10.172}, "sites": [["Ca", "2g", 0, 0.5, 0.2504], ["Rh", "1a", 0, 0, 0], ["Ir", "1b", 0.5, 0.5, 0], ["Ir", "2g", 0, 0.5, 0.629], ["Ge", "1c", 0.5, 0.5, 0.5], ["Ge", "1d", 0, 0, 0.5], ["Ge", "2g", 0, 0.5, 0.8721]]}}, "notes_on_the_results": {"notes": ["No lower state came from starting with parallel or opposed spins."]}, "run_times": {"relaxation_and_ground_state": ["The learned potential PET-MAD, first guess at the structure, which DFT may not use (10 atoms): 20 s on 4 vCPUs (AMD EPYC).", "Our DFT code, r²SCAN single point, 8 runs (10 atoms): from 13 s (216 k-points, light settings) to 40 s (196 k-points, spin-polarised, light settings) on 4 vCPUs (AMD EPYC), summing to 3.2 min.", "Our DFT code, r²SCAN single point, 4 runs (20 atoms, spin-polarised, light settings): from 20 s (98 k-points) to 37 s (108 k-points) on 16 vCPUs (AMD EPYC), summing to 1.8 min.", "Our DFT code, r²SCAN relaxation, 2 runs (10 atoms, 5 steps): 13 s (256 k-points) and 17 s (486 k-points) on 16 vCPUs (AMD EPYC).", "Our DFT code, r²SCAN single point with band energies (10 atoms, 256 k-points, bands at 126 k-points): 18 s on 16 vCPUs (AMD EPYC).", "Our DFT code, r²SCAN single point with density of states (10 atoms, 147 k-points, 1,176-point k-mesh for the density of states): 45 s on 4 vCPUs (AMD EPYC).", "Our DFT code, r²SCAN+SOC single point with density of states (10 atoms, 147 k-points, 1,176-point k-mesh for the density of states): 43 s on 16 vCPUs (AMD EPYC).", "Together these used 70 vCPU-minutes."]}}